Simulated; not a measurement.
{"formula": "B4C", "space_group": "R-3m", "property": "relaxed structure and ground state", "method": {"name": "revPBE", "program": "dft", "in_general": "The crystal is relaxed with density functional theory in a plane-wave PAW code, using revPBE, a GGA functional, with spin. DFT starts from a learned potential's guess (PET-MAD or PET-OMat) where that lies near the starting structure, and from the starting structure too where the guess goes far. A few collinear magnetic orders are tried wherever a moment survives, and the relaxation keeps the starting symmetry unless such an order lowers it. All this is at 0 K, for perfectly ordered crystals, without zero-point energy, spin–orbit coupling, a Hubbard U or long-range dispersion forces.", "caveats": ["This is the ideal B₁₂(CCC) structure that was first published. Real boron carbide has mostly B₁₁C icosahedra and C–B–C chains, and a model of that is calculated apart."]}, "structure": {"cell": {"a": 5.668, "c": 12.166}, "sites": [["B", "18h", 0.108, 0.892, 0.3861], ["B", "18h", 0.1659, 0.8341, 0.1405], ["C", "3a", 0, 0, 0], ["C", "6c", 0, 0, 0.1099]], "relaxed_in": "revPBE", "starting_structure": "a calculated one from the Materials Project", "before_relaxation": {"space_group": "R-3m", "cell": {"a": 5.634, "c": 12.077}, "sites": [["B", "18h", 0.108, 0.892, 0.3861], ["B", "18h", 0.1659, 0.8341, 0.1405], ["C", "3a", 0, 0, 0], ["C", "6c", 0, 0, 0.1099]]}}, "values": {"volume_Å3_per_atom": 7.52, "density_g_per_cm3": 2.44, "formation_energy_eV_per_atom": -0.025, "band_gap_eV": 1.53, "least_direct_gap_eV": 1.57, "magnetic_order": "none"}, "notes_on_the_results": {"notes": ["Relaxed B₄C: space group R-3m, 15 atoms in the primitive cell, 7.52 Å³ per atom, 2.44 g/cm³", "Neighbours: B1 has 6 B at 1.73 to 1.84 Å. B2 has 1 C at 1.67 Å and 5 B (2 at 1.76, 2 at 1.79 and 1 at 1.80 Å). C1 has 2 C at 1.34 Å (180° apart). C2 has 1 C at 1.34 Å and 3 B at 1.67 Å.", "Formation energy: −0.025 eV per atom, from α-rhombohedral B (space group R-3m) and graphite (space group P6_3/mmc).", "Magnetism: no moments survive from a start with parallel spins.", "Band gap (revPBE): 1.53 eV, indirect, from a point near k = (0.33, 0, 0.29) to a point near k = (0.54, 0, 0.17). At their nearest, the two edges' k-points lie 0.28 Å⁻¹ apart. The least direct gap is 1.57 eV, at the zone-boundary point k = (0.5, 0, 0.5). Here k is in the reciprocal axes of the conventional cell."]}, "run_times": {"this_calculation": ["The learned potential PET-MAD, first guess at the structure, which DFT may not use (15 atoms): 11 s on 4 vCPUs (AMD EPYC).", "revPBE single point, 2 runs (15 atoms): 4 s (80 k-points, spin-polarised) and 7 s (7×7×7 k-mesh) on 4 vCPUs (Intel Xeon).", "revPBE relaxation (15 atoms, 80 k-points, 6 steps): 7 s on 4 vCPUs (Intel Xeon).", "revPBE single point with band energies, 3 runs (15 atoms, 80 k-points): from 2 s (bands at 27 k-points) to 4 s (bands at 67 k-points) on 4 vCPUs (Intel Xeon), summing to 8 s.", "Together these used 2.5 vCPU-minutes."]}}